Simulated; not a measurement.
{"formula": "TlAgTe2", "space_group": "I-4m2", "property": "a calculation that gave no result", "of": "the paramagnet's gap, local moments and mass enhancement, from its d electrons' repulsion", "method": {"name": "DFT+DMFT, starting from the crystal as relaxed in r²SCAN+rVV10", "program": "Quantum ESPRESSO 7.5", "settings": {"double_counting": "fixed", "kelvin": 600, "anion_u": true}, "in_general": "Dynamical mean-field theory solves open d shells' density–density repulsion by quantum Monte Carlo, without magnetic order, spin–orbit coupling or correlations between atoms. It starts from DFT, with a fixed U lowering anions' p levels. U is from linear response (±0.5 eV), and J 70% of the atom's. Gaps are mostly within 1 eV of measurement (Fe₂O₃'s is nearly doubled), γ within about threefold. Some Mott insulators stay metallic. Its bands are r²SCAN's, or PBEsol's if that loop fails, lets a d count run away or loses a high spin. In our tests its gaps on r²SCAN's and PBEsol's bands differed by up to about 0.8 eV, either way. On r²SCAN's its γ was lower in 9 of 10 metals, typically by 15%, and so further below measurement in 8. On r²SCAN's bands over a third of the high-spin oxides of Mn, Fe and Co didn't settle, and so got no values. On PBEsol's, the fluoride MnF₂'s gap is 2 to 4 eV too narrow. Quantum ESPRESSO gives the bands and U. TRIQS gives the orbitals and lattice sums, and w2dynamics the Monte Carlo, which TRIQS repeats. Our own scripts run the loop, fit the self-energy, and derive gaps, masses and γ."}, "notes": ["Its times may leave out other runs that it had begun."], "caution": "Some of these results are doubtful; see the notes after them.", "structure": {"cell": {"a": 3.516, "c": 18.803}, "sites": [["Tl", "2a", 0, 0, 0], ["Ag", "2c", 0, 0.5, 0.25], ["Te", "4e", 0, 0, 0.3653]], "relaxed_in": "r²SCAN+rVV10", "starting_structure": "a calculated one from the Materials Project"}, "notes_on_the_results": {"notes": ["In PBEsol without spin, the d shell of Ag has under 0.15 states in the nearest 1.5 eV of the filled bands or of the empty ones. That is this method's cut-off, so it finds no open shell to correlate."], "on_the_method": {"caveats": ["This structure dates from 1964 and is doubtful: its published cell changes greatly when it is relaxed."]}}, "run_times": {"this_calculation": ["Quantum ESPRESSO, PBEsol ground state with its orbital projections (4 atoms): 9 s on 16 vCPUs (AMD EPYC)."]}}